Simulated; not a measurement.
{"series": "H that leaves one passivated site, to end in a nearby bond (at H104, a dangling bond on Si, backed by two Si and one Ge) in a stack of HfO₂/SiO₂ on Si₀.₇₅Ge₀.₂₅(001), by the charge", "what_changes": "the charge", "about": "These values are gathered from the members' own records, and the series may have further members that aren't given here. A pair of members is compared in the methods that have both. The methods disagree on it if two put it in opposite orders, each by more than any stated margin, and it's otherwise too close to tell if one is within that margin. Signs are counted likewise. A percentage is null where the mean size is within the margin. Agreement between methods doesn't show that they're right.", "quantities": [{"quantity": "the reverse barrier, in eV", "methods_and_checks": [{"for": ["no added charge"], "about": "Plane-wave PAW DFT, with waves that fade out about a cutoff of 510 eV and end at 561, the one k-point (¼, ¼, ¼) and 0.01 eV of Gaussian smearing. A learned potential proposed each route, and r²SCAN and HSE06 each relaxed its ends and its elastic band, unless a member's note says otherwise. The other hybrids are single points on HSE06's path, and the other functionals on r²SCAN's. Each member has its own lowest route, so the partner atoms can differ, as well as what the series changes. A route has a start and an end. Each is this route's own local minimum, with the reactants or the products side by side, and their lowest form can lie well under it. Against 10 measured activation energies of H₂'s reaction with dangling bonds and of the H's loss, with zero-point terms, HSE06 was 0.35 eV off on average (16% of their size). That missed our marks, but beat predicting no change between like cases. The others' mean misses were: HISS 0.36 eV (17%), r²SCAN 0.39 eV (18%). At the Si and Ge of a channel, its barriers counted from H₂ in the gas were on average 0.33 eV too low (21%), and its energies to free an H atom 0.48 eV too high (18%). Some of the measured barriers count from H₂ dissolved in the oxide, which could move that first error by 0.1 eV (6%) either way. Those are all in Si, SiGe, SiC or SiO₂, and no other material's, passivant's or step's energy was checked."}, {"for": ["+1"], "about": "Plane-wave PAW DFT, with waves that fade out about a cutoff of 510 eV and end at 561, the one k-point (¼, ¼, ¼) and 0.01 eV of Gaussian smearing. A learned potential proposed each route, and r²SCAN and HSE06 each relaxed its ends and its elastic band, unless a member's note says otherwise. The other hybrids are single points on HSE06's path, and the other functionals on r²SCAN's. Each member has its own lowest route, so the partner atoms can differ, as well as what the series changes. A route has a start and an end. Each is this route's own local minimum, with the reactants or the products side by side, and their lowest form can lie well under it. Against 10 measured activation energies of H₂'s reaction with dangling bonds and of the H's loss, with zero-point terms, HSE06 was 0.35 eV off on average (16% of their size). That missed our marks, but beat predicting no change between like cases. The others' mean misses were: HISS 0.36 eV (17%), r²SCAN 0.39 eV (18%). At the Si and Ge of a channel, its barriers counted from H₂ in the gas were on average 0.33 eV too low (21%), and its energies to free an H atom 0.48 eV too high (18%). Some of the measured barriers count from H₂ dissolved in the oxide, which could move that first error by 0.1 eV (6%) either way. Those are all in Si, SiGe, SiC or SiO₂, and no other material's, passivant's or step's energy was checked. For HfO₂/SiO₂ on Si₀.₇₅Ge₀.₂₅(001), the HSE06 barrier for holes from amorphous HfO₂ into amorphous SiO₂, as a mean over its interfaces, is 0.54 eV (53%) under the median of 2 laboratories' measurements. "}], "members": [{"member": "no added charge", "note": "It breaks Si82–Si90 and Si93–H290. It forms Si82–H290 and Si90–H290. In r²SCAN another route's end, with the products placed otherwise, lies 0.47 eV under this one's, so the barrier from there is that much higher.", "HSE06": 0.64, "HISS": 0.76, "r²SCAN": 0.61, "RPBE": 0.46}, {"member": "+1", "note": "It breaks Si82–Si90 and Si93–H290. It forms Si82–H290 and Si90–H290. In r²SCAN another route's end, with the products placed otherwise, lies 0.49 eV under this one's, so the barrier from there is that much higher.", "HSE06": 0.58, "HISS": 0.75, "r²SCAN": 0.48}], "agreement": {"margin": 0.05, "all methods": {"on_each_member's_sign": {"agree": 2, "disagree": 0}, "on_each_pair's_order": {"agree": 0, "disagree": 0, "too_close_to_tell": 1}}, "HISS against HSE06": {"on_each_member's_sign": {"agree": 2, "disagree": 0}, "on_each_pair's_order": {"agree": 0, "disagree": 0, "too_close_to_tell": 1}, "mean_difference": 0.145, "mean_absolute_difference_as_percent_of_the_mean_size": 23.8, "mean_absolute_difference_in_changes_between_members_as_percent_of_their_mean_size": 83.3}, "r²SCAN against HSE06": {"on_each_member's_sign": {"agree": 2, "disagree": 0}, "on_each_pair's_order": {"agree": 1, "disagree": 0}, "mean_difference": -0.065, "mean_absolute_difference_as_percent_of_the_mean_size": 10.7, "mean_absolute_difference_in_changes_between_members_as_percent_of_their_mean_size": 116.7}}}, {"quantity": "the top's height over the separated reactants, with the site neutral, any molecule in the gas and any carrier at the band edge of Si₀.₇₅Ge₀.₂₅, in eV", "methods_and_checks": [{"for": ["no added charge"], "about": "Plane-wave PAW DFT, with waves that fade out about a cutoff of 510 eV and end at 561, the one k-point (¼, ¼, ¼) and 0.01 eV of Gaussian smearing. A learned potential proposed each route, and r²SCAN and HSE06 each relaxed its ends and its elastic band, unless a member's note says otherwise. The other hybrids are single points on HSE06's path, and the other functionals on r²SCAN's. Each member has its own lowest route, so the partner atoms can differ, as well as what the series changes. A route has a start and an end. Each is this route's own local minimum, with the reactants or the products side by side, and their lowest form can lie well under it. Against 10 measured activation energies of H₂'s reaction with dangling bonds and of the H's loss, with zero-point terms, HSE06 was 0.35 eV off on average (16% of their size). That missed our marks, but beat predicting no change between like cases. The others' mean misses were: HISS 0.36 eV (17%), r²SCAN 0.39 eV (18%). At the Si and Ge of a channel, its barriers counted from H₂ in the gas were on average 0.33 eV too low (21%), and its energies to free an H atom 0.48 eV too high (18%). Some of the measured barriers count from H₂ dissolved in the oxide, which could move that first error by 0.1 eV (6%) either way. Those are all in Si, SiGe, SiC or SiO₂, and no other material's, passivant's or step's energy was checked."}, {"for": ["+1"], "about": "Plane-wave PAW DFT, with waves that fade out about a cutoff of 510 eV and end at 561, the one k-point (¼, ¼, ¼) and 0.01 eV of Gaussian smearing. A learned potential proposed each route, and r²SCAN and HSE06 each relaxed its ends and its elastic band, unless a member's note says otherwise. The other hybrids are single points on HSE06's path, and the other functionals on r²SCAN's. Each member has its own lowest route, so the partner atoms can differ, as well as what the series changes. A route has a start and an end. Each is this route's own local minimum, with the reactants or the products side by side, and their lowest form can lie well under it. Against 10 measured activation energies of H₂'s reaction with dangling bonds and of the H's loss, with zero-point terms, HSE06 was 0.35 eV off on average (16% of their size). That missed our marks, but beat predicting no change between like cases. The others' mean misses were: HISS 0.36 eV (17%), r²SCAN 0.39 eV (18%). At the Si and Ge of a channel, its barriers counted from H₂ in the gas were on average 0.33 eV too low (21%), and its energies to free an H atom 0.48 eV too high (18%). Some of the measured barriers count from H₂ dissolved in the oxide, which could move that first error by 0.1 eV (6%) either way. Those are all in Si, SiGe, SiC or SiO₂, and no other material's, passivant's or step's energy was checked. For HfO₂/SiO₂ on Si₀.₇₅Ge₀.₂₅(001), the HSE06 barrier for holes from amorphous HfO₂ into amorphous SiO₂, as a mean over its interfaces, is 0.54 eV (53%) under the median of 2 laboratories' measurements. "}], "members": [{"member": "no added charge", "note": "It breaks Si82–Si90 and Si93–H290. It forms Si82–H290 and Si90–H290. In r²SCAN another route's end, with the products placed otherwise, lies 0.47 eV under this one's, so the barrier from there is that much higher.", "HSE06": 2.54, "HISS": 2.83, "r²SCAN": 2.44, "RPBE": 2.28}, {"member": "+1", "note": "It breaks Si82–Si90 and Si93–H290. It forms Si82–H290 and Si90–H290. In r²SCAN another route's end, with the products placed otherwise, lies 0.49 eV under this one's, so the barrier from there is that much higher.", "HSE06": 2.53, "HISS": 2.6, "r²SCAN": 2.56}], "agreement": {"margin": 0.05, "all methods": {"on_each_member's_sign": {"agree": 2, "disagree": 0}, "on_each_pair's_order": {"agree": 0, "disagree": 1}}, "HISS against HSE06": {"on_each_member's_sign": {"agree": 2, "disagree": 0}, "on_each_pair's_order": {"agree": 0, "disagree": 0, "too_close_to_tell": 1}, "mean_difference": 0.18, "mean_absolute_difference_as_percent_of_the_mean_size": 7.1, "mean_absolute_difference_in_changes_between_members_as_percent_of_their_mean_size": null}, "r²SCAN against HSE06": {"on_each_member's_sign": {"agree": 2, "disagree": 0}, "on_each_pair's_order": {"agree": 0, "disagree": 0, "too_close_to_tell": 1}, "mean_difference": -0.035, "mean_absolute_difference_as_percent_of_the_mean_size": 2.6, "mean_absolute_difference_in_changes_between_members_as_percent_of_their_mean_size": null}}}]}